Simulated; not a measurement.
{"formula": "Cd2SiO4", "space_group": "Fddd", "property": "spin–orbit splittings at the band edges", "method": {"name": "r²SCAN with spin–orbit coupling", "program": "dft", "known_error": "In our tests on 11 semiconductors with no atom heavier than tellurium, r²SCAN's split-off energies were typically 5% under the measured ones (in Carrier and Wei, arXiv:cond-mat/0403409), while its gaps are usually too narrow, and its spin splittings have had only one test against measurement (Sakano et al., arXiv:1205.3005)."}, "notes": ["The bands, and so the gap, were made self-consistent with spin–orbit coupling, with no atom moved.", "The crystal has an inversion, which with time reversal keeps every level twofold, so no band's spins are split.", "Coordinates of k are in the reciprocal axes of the conventional cell.", "The remaining notes are on the crystal's structure and ground state.", "The gap of an oxide of Zn, Cd, In or tetravalent Sn in r²SCAN is often half the real one."], "values": {"r²SCAN_gap_without_the_coupling_eV": 2.18, "r²SCAN_gap_with_the_coupling_eV": 2.18, "valence_top_at": "near k = (0, 0, 0.67)", "conduction_bottom_at": "Γ", "valence_spin_splitting_meV": 0, "valence_spin_splitting_coefficient_α_eV_Å": 0, "conduction_spin_splitting_meV": 0, "conduction_spin_splitting_coefficient_α_eV_Å": 0}, "structure": {"origin_choice": 2, "cell": {"a": 6.013, "b": 9.815, "c": 11.871}, "sites": [["Cd", "16f", 0.125, 0.4407, 0.125], ["Si", "8a", 0.125, 0.125, 0.125], ["O", "32h", 0.0306, 0.2709, 0.4488]], "relaxed_in": "r²SCAN", "starting_structure": "a calculated one from the Materials Project"}, "ground_state": {"method": "r²SCAN", "program": "dft", "energy_above_hull_meV_per_atom": 0, "magnetic_order": "none"}, "notes_on_the_results": {"notes": ["Without the coupling, neither edge is a threefold level that lies clear of the other bands, so no split-off energy is given."]}, "run_times": {"this_property": ["r²SCAN+SOC single point with band energies (14 atoms, 63 k-points, with a search for the band edges over many further k-points): 18 s on 16 vCPUs (AMD EPYC)."]}}